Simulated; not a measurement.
{"material": "Cu(001) on SnO₂-ended BaSnO₃(001) (cubic perovskite structure)", "family": "metal films on oxides and halides", "design": {"metal": "Cu(001)", "substrate": "BaSnO3(001):SnO2"}, "interface": "Cu(001) on SnO₂-ended BaSnO₃(001) (cubic perovskite structure)", "metal_structure": "fcc", "model": "A clean film on a clean face, at 0 K. It is strained to a common cell with at least six of its atoms to a layer, and never to a smaller one or a multiple of that, even where the two lattices match, so it usually meets the face at many different sites. The work of adhesion is the work to part them, or twice the metal's surface energy if that is less. The contact angle follows from it by the Young–Dupré equation.", "method": "r²SCAN+rVV10 with PAW at 450 eV, in the DFT code. The learned potential PET-MAD searched for the face's reconstruction and the film's placing, and DFT relaxed the lowest that it found, with the ceramic's lower half held and the film's outer layers rigid. There is no dipole correction. Each material's crystal and surface energy, and an insulator's band edges, were calculated once beforehand, and aren't among this design's timed runs.", "check_against_measurements": {"summary": "The work of adhesion was compared with published wetting, mostly read at second hand (Harding 1970, Ogino 1973, Li 1992, Gladkikh 2015, and others). Nearly all is of liquid drops, whose works were divided by 0.78, the median ratio of the liquids' measured tensions to the calculated surface energies. On 46 pairs, changes were 0.73 J/m² off, against 0.84 for predicting none, but changes of substrate alone were no better than predicting none, and Fe, Co and Ni on silica came out about 1 J/m² too low. So the least change is supported only for a change of metal. A single contact angle, fitted to all pairs, does better, at 0.60. Pairs that reacted in the laboratory were left out, though some are allowed here, such as Ti on MgO. The angle was not scored, and the height and the barrier are unchecked. Three pairs that were found later, on Y₂O₃ and BaTiO₃, were missed by 0.4 to 0.6 J/m², and leave those figures nearly as they are. Only 16 of the listed crystals were compared, so the rest are unchecked, as are films of Sb, Bi and compounds.", "properties": {"work of adhesion": {"bar": "missed, with an error in a change of 0.73 J/m² where at most 0.45 was allowed, and 73% of signs right where 80% were needed", "least_change_taken_as_resolved": "0.8 J/m²"}}, "failed": {"a work of adhesion's change between two substrates": "an error in a change of 0.68 J/m², against a bar of 0.45 and 0.60 for predicting no change"}}, "warnings": ["A barrier below about 1 eV may be no barrier at all, since r²SCAN's Fermi level stops near its own conduction edge, which lies up to 0.8 eV below HSE06's."], "caution": "Some of these results are doubtful; see the notes after them.", "work_of_adhesion_J_per_m2": 1.67, "work_to_part_J_per_m2": 1.67, "work_to_part_before_sides_relax_J_per_m2": 1.98, "work_to_part_by_PET_MAD_J_per_m2": 1.29, "given_back_as_sides_relax_J_per_m2": {"film": 0.1, "ceramic": 0.22}, "contact_angle_degrees": 100, "metal_surface_energy_J_per_m2": 2.02, "ceramic_surface_energy_mean_of_both_faces_J_per_m2": 1.4, "first_layer_above_highest_ceramic_atom_angstrom": 1.81, "first_layer_to_nearest_ceramic_atom": {"Cu–Ba": {"least_angstrom": 4.27, "mean_angstrom": 4.6, "film_atoms": 13, "film_atoms_near_the_least": 9, "near_means_within_angstrom": 0.35}, "Cu–O": {"least_angstrom": 2.08, "mean_angstrom": 2.42, "film_atoms": 13, "film_atoms_near_the_least": 9, "near_means_within_angstrom": 0.35}, "Cu–Sn": {"least_angstrom": 2.53, "mean_angstrom": 2.79, "film_atoms": 13, "film_atoms_near_the_least": 8, "near_means_within_angstrom": 0.35}}, "in_the_top_angstrom_of_a_cell_of_the_bare_face": "2 O and 1 Sn", "area_angstrom2": 84.8, "film_principal_strains": [0.0144, 0.0144], "angle_as_laid_between_film_shortest_in_plane_bond_and_face_shortest_repeat_degrees": 29.7, "k_mesh": [3, 3, 1], "electron_barrier_with_HSE06_edges_eV": -0.05, "ceramic_HSE06_gap_on_its_mesh_eV": 2.64, "barrier_range_over_the_middle_atoms_eV": 0.58, "barrier_definition": "The bulk's HSE06 conduction edge, lined up on the electrostatic potential at the slab's middle atoms, less the slab's r²SCAN+rVV10 Fermi level. The range is the span of those atoms' line-ups. That span is between single sites of a thin, relaxed slab, and isn't the mean's error. In 173 test designs the innermost atoms alone moved the mean by at most about 0.25 eV.", "bulk_HSE06_and_r2SCAN_edges_seconds_on_16_CPUs": 5, "structure_relaxed_by_PET_MAD": {"cell_angstrom": [[4.118, 8.237, 0.0], [-8.237, 4.118, 0.0], [0.0, 0.0, 24.765]], "elements": ["Ba", "Ba", "Ba", "Ba", "Ba", "O", "O", "O", "O", "O", "Sn", "Sn", "Sn", "Sn", "Sn", "O", "O", "O", "O", "O", "O", "O", "O", "O", "O", "Ba", "Ba", "Ba", "Ba", "Ba", "O", "O", "O", "O", "O", "Sn", "Sn", "Sn", "Sn", "Sn", "O", "O", "O", "O", "O", "O", "O", "O", "O", "O", "Cu", "Cu", "Cu", "Cu", "Cu", "Cu", "Cu", "Cu", "Cu", "Cu", "Cu", "Cu", "Cu", "Cu", "Cu", "Cu", "Cu", "Cu", "Cu", "Cu", "Cu", "Cu", "Cu", "Cu", "Cu", "Cu", "Cu", "Cu", "Cu", "Cu", "Cu", "Cu", "Cu", "Cu", "Cu", "Cu", "Cu", "Cu", "Cu", "Cu", "Cu", "Cu", "Cu", "Cu", "Cu", "Cu", "Cu", "Cu", "Cu", "Cu", "Cu", "Cu"], "positions_angstrom": [[-4.118, 4.118, 5.596], [-4.118, 8.236, 5.596], [-4.118, 12.355, 5.596], [0.0, 4.118, 5.596], [0.0, 8.236, 5.596], [-2.059, 6.178, 5.5], [-2.059, 10.296, 5.5], [-6.177, 6.178, 5.5], [2.059, 6.178, 5.5], [-2.059, 2.06, 5.5], [-2.059, 6.177, 7.538], [-2.059, 10.296, 7.538], [-6.178, 6.177, 7.538], [2.059, 6.177, 7.538], [-2.059, 2.059, 7.538], [-4.118, 6.177, 7.538], [-4.118, 10.296, 7.538], [0.0, 2.059, 7.538], [0.0, 6.177, 7.538], [-4.118, 2.059, 7.538], [-2.059, 4.118, 7.538], [-2.059, 8.237, 7.538], [-6.178, 4.118, 7.538], [2.059, 4.118, 7.538], [2.059, 8.237, 7.538], [-4.112, 4.121, 9.599], [-4.13, 8.234, 9.604], [0.014, -0.001, 9.621], [-0.002, 4.116, 9.595], [-0.016, 8.235, 9.614], [-1.956, 6.098, 9.634], [-2.057, 10.423, 9.669], [-6.267, 6.131, 9.661], [2.044, 6.192, 9.634], [-2.053, 2.068, 9.636], [-2.099, 6.213, 11.687], [-2.05, 10.249, 11.708], [-6.134, 6.186, 11.716], [2.014, 6.195, 11.653], [-2.003, 2.062, 11.654], [-4.119, 6.148, 11.382], [-4.169, 10.252, 11.842], [0.027, 1.852, 11.818], [-0.011, 6.404, 11.869], [-4.052, 2.143, 11.848], [-1.789, 4.108, 11.809], [-2.094, 8.252, 11.434], [-6.103, 4.086, 12.041], [-6.406, 8.264, 11.74], [2.058, 8.25, 11.76], [-2.645, 11.603, 13.94], [-3.979, 13.856, 13.854], [2.045, 8.33, 13.829], [0.626, 10.554, 13.88], [-0.476, 12.88, 13.927], [-1.731, 15.006, 14.203], [-2.938, 17.116, 13.863], [2.868, 11.967, 13.826], [1.696, 14.104, 14.194], [0.471, 16.22, 14.052], [-4.776, 10.242, 13.886], [3.912, 15.245, 13.852], [-1.495, 9.269, 14.102], [-3.193, 9.844, 15.723], [-4.472, 12.044, 15.639], [1.6, 6.61, 15.608], [0.35, 8.79, 15.663], [-0.959, 11.07, 15.717], [-2.288, 13.25, 15.736], [-3.584, 15.5, 15.693], [2.483, 10.105, 15.602], [1.233, 12.258, 15.698], [-0.024, 14.515, 15.8], [-1.277, 16.821, 15.727], [3.537, 13.561, 15.692], [2.262, 15.809, 15.772], [-2.707, 11.53, 17.485], [-3.974, 13.748, 17.485], [2.045, 8.362, 17.485], [0.778, 10.58, 17.485], [-0.49, 12.797, 17.485], [-1.757, 15.015, 17.485], [-3.024, 17.232, 17.485], [2.995, 11.847, 17.485], [1.728, 14.064, 17.485], [0.461, 16.282, 17.485], [-4.925, 10.263, 17.485], [3.946, 15.332, 17.485], [-1.44, 9.313, 17.485], [-3.182, 9.788, 19.265], [-4.449, 12.005, 19.265], [1.57, 6.62, 19.265], [0.302, 8.837, 19.265], [-0.965, 11.055, 19.265], [-2.232, 13.272, 19.265], [-3.499, 15.49, 19.265], [2.52, 10.105, 19.265], [1.253, 12.322, 19.265], [-0.014, 14.54, 19.265], [-1.282, 16.757, 19.265], [3.47, 13.589, 19.265], [2.203, 15.807, 19.265]]}, "structure_relaxed_by_DFT": {"cell_angstrom": [[4.118, 8.237, 0.0], [-8.237, 4.118, 0.0], [0.0, 0.0, 24.765]], "elements": ["Ba", "Ba", "Ba", "Ba", "Ba", "O", "O", "O", "O", "O", "Sn", "Sn", "Sn", "Sn", "Sn", "O", "O", "O", "O", "O", "O", "O", "O", "O", "O", "Ba", "Ba", "Ba", "Ba", "Ba", "O", "O", "O", "O", "O", "Sn", "Sn", "Sn", "Sn", "Sn", "O", "O", "O", "O", "O", "O", "O", "O", "O", "O", "Cu", "Cu", "Cu", "Cu", "Cu", "Cu", "Cu", "Cu", "Cu", "Cu", "Cu", "Cu", "Cu", "Cu", "Cu", "Cu", "Cu", "Cu", "Cu", "Cu", "Cu", "Cu", "Cu", "Cu", "Cu", "Cu", "Cu", "Cu", "Cu", "Cu", "Cu", "Cu", "Cu", "Cu", "Cu", "Cu", "Cu", "Cu", "Cu", "Cu", "Cu", "Cu", "Cu", "Cu", "Cu", "Cu", "Cu", "Cu", "Cu", "Cu", "Cu", "Cu"], "positions_angstrom": [[-4.118, 4.118, 5.596], [-4.118, 8.236, 5.596], [-4.118, 12.355, 5.596], [0.0, 4.118, 5.596], [0.0, 8.236, 5.596], [-2.059, 6.178, 5.5], [-2.059, 10.296, 5.5], [-6.177, 6.178, 5.5], [2.059, 6.178, 5.5], [-2.059, 2.06, 5.5], [-2.059, 6.177, 7.538], [-2.059, 10.296, 7.538], [-6.178, 6.177, 7.538], [2.059, 6.177, 7.538], [-2.059, 2.059, 7.538], [-4.118, 6.177, 7.538], [-4.118, 10.296, 7.538], [0.0, 2.059, 7.538], [0.0, 6.177, 7.538], [-4.118, 2.059, 7.538], [-2.059, 4.118, 7.538], [-2.059, 8.237, 7.538], [-6.178, 4.118, 7.538], [2.059, 4.118, 7.538], [2.059, 8.237, 7.538], [-4.101, 4.115, 9.614], [-4.134, 8.245, 9.61], [0.012, -0.007, 9.631], [0.003, 4.115, 9.606], [0.003, 8.239, 9.627], [-1.936, 6.086, 9.603], [-2.057, 10.444, 9.645], [-6.26, 6.099, 9.628], [2.04, 6.201, 9.61], [-2.033, 2.075, 9.611], [-2.089, 6.22, 11.657], [-2.031, 10.239, 11.692], [-6.119, 6.196, 11.685], [2.031, 6.188, 11.639], [-1.992, 2.06, 11.638], [-4.105, 6.153, 11.332], [-4.144, 10.299, 11.777], [0.039, 1.839, 11.76], [0.0, 6.393, 11.845], [-4.041, 2.13, 11.752], [-1.784, 4.112, 11.778], [-2.087, 8.248, 11.36], [-6.026, 4.098, 12.095], [-6.367, 8.258, 11.632], [2.061, 8.246, 11.697], [-2.712, 11.566, 13.906], [-3.973, 13.842, 13.804], [2.03, 8.342, 13.773], [0.635, 10.56, 13.827], [-0.546, 12.877, 13.816], [-1.739, 15.05, 14.135], [-2.974, 17.17, 13.836], [2.875, 11.94, 13.785], [1.653, 14.086, 14.134], [0.48, 16.226, 13.985], [-4.831, 10.224, 13.857], [3.859, 15.268, 13.809], [-1.507, 9.278, 14.052], [-3.21, 9.837, 15.67], [-4.493, 12.056, 15.592], [1.577, 6.621, 15.549], [0.329, 8.798, 15.609], [-0.979, 11.076, 15.653], [-2.301, 13.268, 15.663], [-3.594, 15.508, 15.632], [2.467, 10.115, 15.536], [1.194, 12.271, 15.634], [-0.051, 14.515, 15.737], [-1.289, 16.818, 15.678], [3.497, 13.566, 15.642], [2.237, 15.806, 15.71], [-2.727, 11.535, 17.414], [-3.994, 13.753, 17.414], [2.025, 8.368, 17.414], [0.758, 10.585, 17.414], [-0.509, 12.803, 17.414], [-1.776, 15.02, 17.414], [-3.043, 17.238, 17.414], [2.976, 11.852, 17.414], [1.708, 14.07, 17.414], [0.441, 16.287, 17.414], [-4.944, 10.268, 17.414], [3.926, 15.337, 17.414], [-1.46, 9.318, 17.414], [-3.202, 9.793, 19.195], [-4.469, 12.01, 19.195], [1.55, 6.625, 19.195], [0.283, 8.843, 19.195], [-0.984, 11.06, 19.195], [-2.251, 13.278, 19.195], [-3.519, 15.495, 19.195], [2.5, 10.11, 19.195], [1.233, 12.327, 19.195], [-0.034, 14.545, 19.195], [-1.301, 16.762, 19.195], [3.451, 13.594, 19.195], [2.184, 15.812, 19.195]]}, "notes_on_the_results": {"known_limit": "The size of a negative barrier is unsure. Such a value says only that this method finds no barrier, with r²SCAN+rVV10's Fermi level above even HSE06's bulk conduction edge. Electrons can then enter the ceramic and bend its bands over 1 to 3 nm, so the value depends on the depth at which it's read, which here is the middle of a thin slab. On TiO₂ and titanates, and less so on NaTaO₃ and WO₃, a negative value may come more from the line-up than from bending, as it depends on which atoms place the edge. Which atoms place the edge correctly wasn't established.", "warnings": ["The ceramic's top, from which the height is taken, is at its highest O, and 0.44 Å above the bare face's. Of the atoms in its outer 1 Å, 5 of 10 O have risen by 0.11 to 0.44 Å and 2 of 10 O have sunk by 0.29 to 0.32 Å. The rest have kept their heights within 0.1 Å."]}, "run_times": ["search of a film's placings with PET-MAD (102 atoms): 92 s on 16 vCPUs (AMD EPYC).", "r²SCAN+rVV10 relaxation of a slab, 5 runs (50 to 102 atoms): 46 to 402 s each on 16 vCPUs (AMD EPYC, Intel Xeon).", "r²SCAN+rVV10 levels of a slab (102 atoms): 109 s on 16 vCPUs (AMD EPYC)."]}